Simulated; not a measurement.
{"formula": "ScPtAu2", "space_group": "I4/mmm", "property": "electric field gradients and quadrupole couplings", "method": {"name": "r²SCAN", "program": "dft", "known_error": "These runs use's own PAW data, which differ from the ground state's."}, "notes": ["The gradients are for atoms at rest. Vzz is the tensor's principal value of largest size. A coupling is the size of eQVzz/h, for the isotope's tabulated quadrupole moment Q (Stone, IAEA, INDC(NDS)-0833, 2021).", "Spin–orbit coupling is left out, which can move the gradients at and beside Pt and Au. In our tests it moved some heavy elements' by next to nothing, and Bi's in Bi₂Se₃ by over half.", "We haven't compared a gradient at Pt with measurement, so the known error doesn't cover it."], "caution": "Some of these results are doubtful; see the notes after them.", "structure": {"cell": {"a": 3.969, "c": 8.67}, "sites": [["Sc", "2a", 0, 0, 0], ["Pt", "2b", 0, 0, 0.5], ["Au", "4d", 0, 0.5, 0.25]], "relaxed_in": "r²SCAN", "starting_structure": "a calculated one from the Alexandria database"}, "values": {"sites": {"Sc": {"Vzz_1e21_V_per_m2": 0.61, "asymmetry": 0.0, "isotope": "45Sc", "quadrupole_coupling_size_MHz": 3.22, "highest_NQR_line_MHz": 0.69}, "Pt": {"Vzz_1e21_V_per_m2": -23.3, "asymmetry": 0.0}, "Au": {"Vzz_1e21_V_per_m2": -5.19, "asymmetry": 0.0, "Vzz_axis": "along c", "isotope": "197Au", "quadrupole_coupling_size_MHz": 68.6, "highest_NQR_line_MHz": 34.3}}}, "ground_state": {"method": "r²SCAN", "program": "dft", "energy_above_hull_meV_per_atom": 47, "magnetic_order": "none"}, "notes_on_the_results": {"notes": ["By Löwdin's projections in the DFT code, Au's d orbitals hold 9.64 electrons, and dxy + dx²−y² − (dxz + dyz)/2 − dz² is 0.00, with z along the axis of Vzz. These counts move charge from anions to cations, so they compare only between sites with like neighbours, and to about 0.03 electron. A positive imbalance makes Vzz more positive, but uneven p orbitals, which aren't counted, often outweigh it.", "The gradient at Pt is what is left of large parts that cancel.", "The gradient at Au is less sure than the known error says. Those of linear gold(I) were 11 to 38% too small, and those of square-planar gold(III) up to 1.9 mm/s off, most of all where the measured one is near zero.", "At Sc and Pt, a coarser mesh of k-points may change the gradient by up to a quarter, or by 0.04 × 10²¹ V/m² where it is small."]}, "run_times": {"this_property": ["r²SCAN single point with electric field gradients (4 atoms, 16,000 k-points): 63 s on 4 vCPUs (Intel Xeon).", "r²SCAN single point with electric field gradients on a coarser k-mesh as a check (4 atoms, 6,615 k-points): 41 s on 4 vCPUs (Intel Xeon).", "r²SCAN single point (4 atoms, 3,200 k-points): 28 s on 4 vCPUs (AMD EPYC).", "Together these used 8.8 vCPU-minutes."]}}